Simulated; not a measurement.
{"formula": "CoNiSi", "space_group": "Pnma", "property": "Bader charges", "method": {"name": "r²SCAN, with Bader's analysis of the density", "program": "our DFT code", "known_error": "In our tests on over 100 crystals, our DFT code's and VASP's mean charges of an element differed by 0.01 e in the median, and by about 0.3 e at most, in perchlorates, where our DFT code's match a calculation with all the electrons."}, "notes": ["A Bader charge is not an oxidation state: in a salt it's usually smaller, and in an alloy it also counts how the atoms share the space.", "Our own script averages the atoms' charges, and gives any maximum of the density on a bond between two like atoms of a non-metal or metalloid to those atoms.", "Electrons between the atoms, as in an electride, count as an atom's unless the density has a maximum there.", "The remaining notes are on the crystal's structure and ground state.", "A crystal with this formula and space group has been made, but this one began from another, predicted structure, and needn't have the same arrangement of atoms.", "r²SCAN puts the magnetic metals Cr, Fe and Co too low in energy beside many of their compounds, so one that has been made can seem unstable, most of all where that element is among its competing phases.", "r²SCAN can give a metal moments that are too large, or that the real one lacks, and can choose the wrong order."], "values": {"mean_charges_e": {"Co": -0.36, "Ni": -0.19, "Si": 0.55}, "mean_basin_volumes_Å3": {"Co": 10.9, "Ni": 10.5, "Si": 10.1}}, "structure": {"cell": {"a": 4.869, "b": 3.697, "c": 7}, "sites": [["Co", "4c", 0.1749, 0.25, 0.0649], ["Ni", "4c", 0.0384, 0.25, 0.7142], ["Si", "4c", 0.2097, 0.25, 0.3928]], "relaxed_in": "r²SCAN", "starting_structure": "a calculated one from the Alexandria database"}, "ground_state": {"method": "r²SCAN", "program": "our DFT code", "energy_above_hull_meV_per_atom": 16, "magnetic_order": "ferromagnetic"}, "notes_on_the_results": {"notes": ["The remaining notes are on the crystal's structure and ground state.", "Another structure of this formula, one from the Materials Project in space group Pnma too but with its atoms arranged differently, lies 10 meV per atom below the crystal."]}, "run_times": {"this_property": ["Our DFT code, r²SCAN single point with Bader charges (12 atoms, 768 k-points, spin-polarised): 39 s on 16 vCPUs (AMD EPYC)."]}}